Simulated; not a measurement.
{"formula": "Ca2SnGeTe4", "space_group": "P2/m", "property": "effective masses", "method": {"name": "r²SCAN+rVV10 without spin–orbit coupling or phonons, as the bare bands' conductivity masses, averaged over each edge's carriers at 300 K", "program": "The DFT code and BoltzTraP2 26.3.1", "known_error": "In our tests against HSE06 with spin–orbit coupling, r²SCAN's mean masses were 8% off for the electrons of 12 semiconductors and 13% off for the holes of nine, which were mostly too light."}, "notes": ["A carrier's mass is the harmonic mean over directions.", "The distance to the next band is the least at one k-point, among the states within 0.1 eV of the edge.", "Spin–orbit coupling on its heavy atoms can change the masses markedly.", "Coordinates of k are in the reciprocal axes of the conventional cell.", "The remaining notes are on the crystal's structure and ground state.", "The gap in r²SCAN+rVV10 is typically 20 to 30% too narrow, by our tests.", "With spin–orbit coupling a gap in r²SCAN+rVV10 is usually too narrow, so it needn't be nearer the real one than the gap without."], "structure": {"cell": {"a": 7.668, "b": 4.421, "c": 7.736, "beta": 109.24}, "sites": [["Ca", "1a", 0, 0, 0], ["Ca", "1e", 0.5, 0.5, 0], ["Sn", "1f", 0, 0.5, 0.5], ["Ge", "1g", 0.5, 0, 0.5], ["Te", "2m", 0.2566, 0, 0.7458], ["Te", "2n", 0.2615, 0.5, 0.2607]], "relaxed_in": "r²SCAN+rVV10", "starting_structure": "a calculated one from the Alexandria database"}, "values": {"electron_mass_mₑ": 0.34, "electron_masses_by_direction_mₑ": {"along b": 0.21, "at 5° from a": 0.32, "at 5° from the normal to the ab plane": 1.1}, "electron_density_of_states_mass_mₑ": 0.38, "effective_density_of_conduction_states_at_300_K_per_cm3": 5.9e+18, "conduction_bottom_at": "zone-boundary point k = (0, 0, 0.5)", "distance_to_the_next_conduction_band_eV": 0.1, "hole_mass_mₑ": 0.41, "hole_masses_by_direction_mₑ": {"along b": 0.35, "at 14° from the normal to the bc plane": 0.38, "at 14° from c": 0.52}, "hole_density_of_states_mass_mₑ": 0.37, "effective_density_of_valence_states_at_300_K_per_cm3": 5.6e+18, "valence_top_at": "zone-boundary point k = (0, 0, 0.5)", "distance_to_the_next_valence_band_eV": 0.89}, "ground_state": {"method": "r²SCAN+rVV10", "program": "dft", "energy_above_hull_meV_per_atom": 86, "magnetic_order": "none"}, "run_times": {"this_property": ["r²SCAN+rVV10 single point with band energies, 5 runs (8 atoms, 36 k-points): from 8 s (bands at 72 k-points) to 17 s (bands at 320 k-points) on 16 vCPUs, summing to 56 s.", "r²SCAN+rVV10 single point with band energies (8 atoms, 36 k-points, bands at 14 k-points): 10 s on 4 vCPUs (AMD EPYC).", "BoltzTraP2, band interpolation and Boltzmann transport (8 atoms, 4 bands, 586 irreducible k-points): 24 s on 4 vCPUs (AMD EPYC).", "Together these used 17 vCPU-minutes."]}}